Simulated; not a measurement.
{"title": "A matched pair for the selective deposition of Ru: Ru(chd)(CO)₃, with Hacac as the inhibitor, on Ru(0001) and on SiO₂", "precursor": "Ru(chd)(CO)₃ [tricarbonyl(1,3-cyclohexadiene)ruthenium]", "inhibitor": "Hacac [acetylacetone (enol)]", "co-reactant": "H₂ [hydrogen]", "series": ["Selective deposition: each precursor, after Hacac [acetylacetone (enol)], on two surfaces. The first is bare Ru(0001), and the second is amorphous SiO₂ with 4.1 OH per nm²", "Selective deposition: Ru(chd)(CO)₃ [tricarbonyl(1,3-cyclohexadiene)ruthenium], after each inhibitor, on two surfaces. The first is bare Ru(0001), and the second is amorphous SiO₂ with 4.1 OH per nm²"], "method": "Plane-wave PAW DFT, on periodic slabs. Learned potentials quenched any glass and proposed the poses and paths, and r²SCAN+rVV10 refined the lowest, so it gives the structures, bond lengths and charges. The other functionals' energies are single points on those structures, with hybrids only where the slab has a gap. A lower pose or path may exist, and only a few sorts of first reaction were searched. On a layer those were up to three sorts at what is left of the surface, and one attack on the inhibitor.", "known_errors": "Such calculations failed our test of whether they predict a measured selectivity. A kinetic rule, which we fixed beforehand, turned their energies into a call of growth on one surface, on the other, or with no selectivity. It was right for 22 of 50 published cases (44%), where always saying “no selectivity” is right for 25. Of the 25 selective cases it got 6 and had 3 backwards, and it called 9 of the other 25 selective. Where all the functionals agreed it was right for 19 of 38. On 24 further cases it got 11, as does that same guess. This tests the slabs, the energies and that rule together, and says nothing of any one energy's accuracy. The simpler comparisons of rates that are given here weren't tested themselves, and neither they nor the methods' agreement should be read as a forecast of whether or where a film grows. Each surface is one small, ideal patch, which is taken to stay as it is. A rate is that of the most reactive site that was found, however scarce, so a face with few such sites can seem as reactive as one with many. Steps, grain boundaries, dirt, later reactions, the precursor's decomposition in the gas and the growth of nuclei are left out, so a ratio of first steps' rates isn't a film's selectivity. This method's transition states missed our check against measurements: r²SCAN+rVV10 put 18 of 19, mostly of small molecules on silicon and metals, lower against the gas than experiments do, and was off by 0.38 eV on average (76% of their mean size, or 3.7 decades in a rate at 250 °C), and rev-vdW-DF2 by 0.30 eV (59%). A second check judged r²SCAN+rVV10's mean errors by pass marks that we fixed beforehand. Its measurements are mostly of small molecules, and its desorptions mostly of weakly bound ones, near 200 K. The 55 free-energy barriers to desorption from metals were 22% off, mostly too high, which passes, but is no better than guessing one value for all (rev-vdW-DF2 was 30% off, mostly too low, and misses). Without Au and Ag r²SCAN+rVV10's error is 32%, which would miss. The 31 on bare oxides and graphite were 18% off, which passes (rev-vdW-DF2 was 29% off, and misses). The 20 prefactors of desorption were 1.5 decades off, mostly too high, which only just passes, but is no better than guessing one value for all. The 16 free-energy barriers to a first reaction on metals were 26% off, mostly too low, which misses (rev-vdW-DF2 was 26% off, mostly too low, and misses). The 14 free-energy barriers to a layer's decomposition on metals were 51% off, mostly too high, which misses, and is no better than guessing one value for all (rev-vdW-DF2 was 50% off, and misses). The worst was four times too high, in a perfect layer that left its fragments no free site, and 3 more layers gave no value. The 10 chances that a precursor reacts at a collision were 4.2 decades off, too high in 8, which misses, and is no better than guessing one value for all (rev-vdW-DF2 was 4.0 decades off, too high in 8, and misses). About half of those references are our estimates from the dose that saturates a face, whereas the calculation is for its best site. The 12 chances that H₂ or CH₄ reacts at a collision with a metal were 1.6 decades off, too high in 12, which passes (rev-vdW-DF2 was 1.0 decades off, too high in 10, and passes). The 43 full layers' densities were 27% off, which misses. On metals the outcome was right for 42 of 43 molecules that react on heating, and 18 of 27 that leave whole, which misses. Another 5 of its slowest cases hadn't ended. No rate was checked for a precursor of Mo, Ru or Hf, on a native oxide, or for any precursor on a layer. The SiO₂ slab isn't in its lowest form. The values here count from the slab as it was prepared, unless they say otherwise.", "definitions": "Energies are electronic ones, in eV, with no zero-point term. A binding energy, a top and a reaction energy count from the surface and the molecule apart, and are negative where they lie lower. A reaction's top is its highest saddle, or what stands in for one, and its products may lie higher still. Its barrier is that top above the whole molecule's bound state, as it's given. No barrier was searched between that state and the gas or a path's start, so the desorption barrier is taken as the binding's size. A reaction's values are those of the site where its path was followed, and its product may lie lower at another. A table of the fastest reaction's rates takes each method's own fastest at each temperature. But on a layer each reaction's way in from the gas was followed too, and gives the top where it's the harder step. A layer's loss counts from the intact layer, with any co-reactant apart. It's that of one of the better-held molecules, so a weaker one may go sooner, and the last ones later. A method that has no value for it is given r²SCAN+rVV10's in the fates. Those and the uptakes are a freshly dosed layer's, before any co-reactant. A star marks what is bound to the surface, and ·H a molecule or ligand that has taken up a hydrogen.", "rates": {"about": "Rates are by transition-state theory, from each named method's energies on r²SCAN+rVV10's structures, with a value for each temperature. The spread is the range of the methods' logarithms. rev-vdW-DF2 and optB88-vdW are close kin, so their agreement shows little. Gases are ideal, with their translation, rigid rotation, symmetry number and spin. Calculated vibrations are r²SCAN+rVV10's harmonic ones, of the whole molecule and of the surface's light atoms that it engages. A small imaginary one counts as real, and any under 50 cm⁻¹ is raised to that. Estimated vibrations come from a rule of ours, which turns a gas's rigid motions into soft vibrations and is fitted to calculated ones, so their prefactors are only typical ones. On 919 calculated states, most of them outside that fit, it misses the free energy's thermal part by 12% on average (about 13-fold in a rate at 280 °C), and by far more with bulky ligands, so it's shifted to match a like calculated state where there is one. For a bulky precursor that is bonded or reacting on an insulator's layer, that shift instead comes from fits of ours to how tightly its structure is held, made on about 4,000 calculated states. With each face left out in turn, they miss those states' thermal part by 5% on average (about threefold in a rate at 250 °C). They're less sure in the most crowded states, and at a top that is no saddle. On a conductor's layer the same fits are used, and are less sure, since they were made on insulators. They're corrected there by half of their mean miss on the clean face, for that precursor or else for others. Every site is taken to cover 0.2 nm², to match the calculated one, to ignore its neighbours and to trap each molecule that strikes it while it's empty. Desorption follows from that by detailed balance. “At once” marks a constant over kT/h, about 10¹³ s⁻¹, where this theory fails and no spread is given. A reaction's rate is how fast an unreacted site is converted for good, if that were its only reaction. A product can fall back until its by-product leaves, or until a further step uses it up, which is assumed to take a second. Only the time that a site spends unreacted is counted, so a rate can exceed that step's. A layer's group that leaves as a molecule counts as lost only once it's in the gas. An H atom that splits off an arriving molecule on a metal is assumed not to return. The rate includes the wait for a molecule, so it can't exceed the collisions, and methods that all reach that limit may still differ on the barrier. Tunnelling, other conformers and a weakly bound molecule's free gliding are left out, so the spread isn't the whole error. These are single steps on an ideal face, and not rates of growth.", "celsius": [150, 250, 350], "pressures_Pa": {"precursor": 10, "inhibitor": 100, "co-reactant": 100}}, "surfaces": {"Ru(0001)": {"is": "bare Ru(0001)", "work_function_eV": {"r²SCAN+rVV10": 5.15}}, "SiO₂": {"is": "amorphous SiO₂ with 4.1 OH per nm²", "note": "This is one patch of 1.5 nm² of one glass, whose sites differ from each other and from other patches'. It has strained small rings, and hollows about 5 Å deep.", "slab's_band_edges_from_the_vacuum_eV": {"r²SCAN+rVV10": {"highest_filled": -8.15, "lowest_empty": -1.93}, "HSE06-D3(BJ)": {"highest_filled": -9.09, "lowest_empty": -1.75}}}}, "precursor_on_the_clean_surfaces": {"Ru(0001)": {"cell": "1.01 nm², 64 atoms before the gas, 3×3 k-points and 540 eV", "whole_molecule": {"held_by": "9 bonds between its C and the face's Ru, 3 bonds between its O and the face's Ru and 3 bonds between its Ru and the face's Ru", "shortest_distances_Å": {"its C to the face's Ru": 2.13, "its O to the face's Ru": 2.13, "its Ru to the face's Ru": 2.76}, "its_most_stretched_bond": "C–O, by 9%", "bader_charge_of_the_bound_molecule_e": -1.49, "binding_energy_eV": {"r²SCAN+rVV10": -4.23, "rev-vdW-DF2": -3.58, "optB88-vdW": -3.28, "spread": "0.95 eV (22%)"}, "vibrations": "calculated", "desorption": {"log10_prefactor_per_second_at_250_C": 20.9, "log10_rate_constant_per_second": {"r²SCAN+rVV10": [-29.4, -19.8, -13.3], "rev-vdW-DF2": [-21.7, -13.5, -8.0], "optB88-vdW": [-18.2, -10.7, -5.6], "spread": [11.2, 9.1, 7.7]}}}, "fastest_reaction_by_r²SCAN+rVV10_at_250_C": {"equation": "Ru(chd)(CO)₃ → Ru(chd)(CO)₂* + CO*", "doubts": ["Some of these results are doubtful; see the notes after them."], "sort": "scission of its Ru–CO bond", "lengths_at_its_top_Å": {"Ru–C, parting": 2.95}, "bader_charge_of_the_gas's_atoms_at_its_end_e": -1.12, "barrier_eV": {"r²SCAN+rVV10": 0.16, "rev-vdW-DF2": 0.14, "optB88-vdW": 0.06, "spread": "0.10 eV (62%)"}, "reaction_energy_eV": {"r²SCAN+rVV10": -4.79, "rev-vdW-DF2": -4.15, "optB88-vdW": -3.99, "spread": "0.80 eV (17%)"}, "vibrations": "calculated", "log10_prefactor_per_second_at_250_C": 13.0, "notes_on_the_results": {"doubts": ["Its reaction energy is that of a lower form of the product, to which no way was calculated."]}}, "log10_rate_of_the_fastest_reaction_per_site_per_second": {"r²SCAN+rVV10": [4.2, 4.1, 4.1], "rev-vdW-DF2": [4.2, 4.1, 4.1], "optB88-vdW": [4.2, 4.2, 4.1], "spread": [0.0, 0.1, 0.0]}, "other_reactions": [{"equation": "Ru(chd)(CO)₃ → C₉H₇O₃Ru* + H*, by C–H scission", "doubts": ["Some of these results are doubtful; see the notes after them."], "r²SCAN+rVV10": {"reaction_energy_eV": -3.67}, "notes_on_the_results": {"doubts": ["Another proposed path, which might be lower, came to nothing in DFT."]}}]}, "SiO₂": {"cell": "1.45 nm², 101 atoms before the gas, 1×1 k-points and 540 eV", "whole_molecule": {"held_by": "2 hydrogen bonds between its O and the face's H", "shortest_distances_Å": {"its O to the face's H": 1.79}, "bader_charge_of_the_bound_molecule_e": 0.03, "binding_energy_eV": {"r²SCAN+rVV10": -0.96, "rev-vdW-DF2": -0.81, "optB88-vdW": -1.17, "HSE06-D3(BJ)": -1.04, "ωB97M-V": -0.96, "spread": "0.36 eV (37%)"}, "vibrations": "calculated", "desorption": {"log10_prefactor_per_second_at_250_C": 19.0, "log10_rate_constant_per_second": {"r²SCAN+rVV10": [8.9, 10.8, 12.1], "rev-vdW-DF2": [10.7, 12.3, "at once"], "optB88-vdW": [6.4, 8.8, 10.4], "HSE06-D3(BJ)": [7.9, 10.1, 11.5], "ωB97M-V": [8.9, 10.8, 12.1], "spread": [4.3, 3.5, null]}}}, "fastest_reaction_by_r²SCAN+rVV10_at_250_C": {"equation": "Ru(chd)(CO)₃ → Ru(chd)(CO)₂* + CO", "doubts": ["Some of these results are doubtful; see the notes after them."], "sort": "loss of its CO to the gas", "lengths_at_its_top_Å": {"Ru–C, parting": 3.04, "Ru–O, forming": 2.7}, "barrier_eV": {"r²SCAN+rVV10": 1.84, "rev-vdW-DF2": 1.8, "optB88-vdW": 1.75, "HSE06-D3(BJ)": 1.83, "ωB97M-V": 1.55, "spread": "0.29 eV (16%)"}, "reaction_energy_with_the_by_product_in_the_gas_eV": {"r²SCAN+rVV10": 0.91, "rev-vdW-DF2": 0.96, "optB88-vdW": 0.65, "HSE06-D3(BJ)": 0.76, "ωB97M-V": 0.55, "spread": "0.41 eV (45%)"}, "the_same_with_the_product_settled_to_a_lower_form_which_the_rates_do_not_use_eV": {"r²SCAN+rVV10": 0.72, "rev-vdW-DF2": 0.78, "optB88-vdW": 0.41, "HSE06-D3(BJ)": 0.58, "ωB97M-V": 0.39, "spread": "0.39 eV (54%)"}, "desorption_barrier_of_the_by_product_eV": {"r²SCAN+rVV10": 0.13, "rev-vdW-DF2": 0.11, "optB88-vdW": 0.16, "HSE06-D3(BJ)": 0.14, "ωB97M-V": 0.12, "spread": "0.05 eV (38%)"}, "vibrations": "calculated and estimated", "log10_prefactor_per_second_at_250_C": 14.9, "notes_on_the_results": {"doubts": ["Another proposed path, which might be lower, came to nothing in DFT."]}}, "log10_rate_of_the_fastest_reaction_per_site_per_second": {"r²SCAN+rVV10": [-8.2, -9.3, -7.9], "rev-vdW-DF2": [-10.3, -10.4, -8.8], "optB88-vdW": [-5.8, -6.6, -5.6], "HSE06-D3(BJ)": [-9.1, -8.5, -7.2], "ωB97M-V": [-7.9, -6.6, -5.6], "spread": [4.5, 3.8, 3.2]}, "other_reactions": [{"equation": "O–H* + Ru(chd)(CO)₃ → O–Ru(CO)₃(chd·H)*", "doubts": ["Its top is the highest structure on the lowest way through all that DFT's search calculated, and may be no true saddle."], "r²SCAN+rVV10": {"reaction_energy_eV": -0.69}, "notes_on_the_results": {"doubts": ["At 250 °C its product mostly falls back."]}}]}}, "inhibitor_on_the_clean_surfaces": {"Ru(0001)": {"cell": "1.01 nm², 64 atoms before the gas, 3×3 k-points and 540 eV", "whole_molecule": {"held_by": "4 bonds between its C and the face's Ru, 2 bonds between its O and the face's Ru and 1 bond between its H and the face's Ru", "shortest_distances_Å": {"its C to the face's Ru": 2.18, "its O to the face's Ru": 2.11, "its H to the face's Ru": 1.83}, "its_most_stretched_bond": "C–H, by 9%", "bader_charge_of_the_bound_molecule_e": -0.6, "binding_energy_eV": {"r²SCAN+rVV10": -2.17, "rev-vdW-DF2": -1.67, "optB88-vdW": -1.52, "spread": "0.65 eV (30%)"}, "vibrations": "calculated", "desorption": {"log10_prefactor_per_second_at_250_C": 20.0, "log10_rate_constant_per_second": {"r²SCAN+rVV10": [-6.1, -1.1, 2.3], "rev-vdW-DF2": [-0.2, 3.7, 6.3], "optB88-vdW": [1.5, 5.1, 7.5], "spread": [7.6, 6.2, 5.2]}}}, "fastest_reaction_by_r²SCAN+rVV10_at_250_C": {"equation": "Hacac → C₅H₇O₂* + H*, by C–H scission", "doubts": ["Some of these results are doubtful; see the notes after them."], "sort": "scission of one of its C–H bonds", "lengths_at_its_top_Å": {"C–H, parting": 1.39}, "bader_charge_of_the_gas's_atoms_at_its_end_e": -1.01, "barrier_eV": {"r²SCAN+rVV10": 0.03, "rev-vdW-DF2": 0.03, "optB88-vdW": 0.06, "spread": "0.03 eV"}, "vibrations": "calculated", "notes_on_the_results": {"doubts": ["Its reaction energy is that of a lower form of the product, to which no way was calculated."]}}, "log10_rate_of_the_fastest_reaction_per_site_per_second": {"r²SCAN+rVV10": [5.4, 5.4, 5.3], "rev-vdW-DF2": [5.4, 5.4, 5.3], "optB88-vdW": [5.4, 5.4, 5.3], "spread": [0.0, 0.0, 0.0]}, "other_reactions": [{"equation": "Hacac → acac* + H*, by O–H scission", "doubts": ["Some of these results are doubtful; see the notes after them."], "notes_on_the_results": {"doubts": ["Its reaction energy is that of a lower form of the product, to which no way was calculated."]}}]}, "SiO₂": {"cell": "1.45 nm², 101 atoms before the gas, 1×1 k-points and 540 eV", "whole_molecule": {"held_by": "1 hydrogen bond between its O and the face's H", "shortest_distances_Å": {"its O to the face's H": 1.67}, "bader_charge_of_the_bound_molecule_e": 0.05, "binding_energy_eV": {"r²SCAN+rVV10": -1.15, "rev-vdW-DF2": -1.07, "optB88-vdW": -1.32, "HSE06-D3(BJ)": -1.18, "ωB97M-V": -1.15, "spread": "0.25 eV (22%)"}, "vibrations": "calculated", "desorption": {"log10_prefactor_per_second_at_250_C": 18.1, "log10_rate_constant_per_second": {"r²SCAN+rVV10": [5.5, 7.9, 9.5], "rev-vdW-DF2": [6.5, 8.7, 10.2], "optB88-vdW": [3.5, 6.3, 8.2], "HSE06-D3(BJ)": [5.1, 7.6, 9.3], "ωB97M-V": [5.5, 7.9, 9.6], "spread": [3.0, 2.4, 2.0]}}}, "fastest_reaction_by_r²SCAN+rVV10_at_250_C": {"equation": "OH* + Hacac → acac* + H₂O", "doubts": ["Some of these results are doubtful; see the notes after them."], "sort": "condensation of its O–H with the face's O–H group", "lengths_at_its_top_Å": {"O–H, parting": 1.37, "Si–O, parting": 1.82, "H–O, forming": 1.07, "Si–O, forming": 1.77}, "barrier_eV": {"r²SCAN+rVV10": 1.35, "rev-vdW-DF2": 1.36, "optB88-vdW": 1.5, "HSE06-D3(BJ)": 1.45, "ωB97M-V": 1.43, "spread": "0.15 eV (11%)"}, "desorption_barrier_of_the_by_product_eV": {"r²SCAN+rVV10": 0.53, "rev-vdW-DF2": 0.36, "optB88-vdW": 0.45, "HSE06-D3(BJ)": 0.33, "ωB97M-V": 0.49, "spread": "0.20 eV (38%)"}, "vibrations": "calculated", "log10_prefactor_per_second_at_250_C": 11.8, "notes_on_the_results": {"doubts": ["A stretch of its way has no located saddle, and a higher one may lie there."]}}, "log10_rate_of_the_fastest_reaction_per_site_per_second": {"r²SCAN+rVV10": [-4.3, -3.6, -3.2], "rev-vdW-DF2": [-5.4, -4.6, -4.0], "optB88-vdW": [-4.3, -3.5, -3.0], "HSE06-D3(BJ)": [-4.3, -4.2, -3.7], "ωB97M-V": [-4.2, -4.0, -3.8], "spread": [1.2, 1.1, 1.0]}, "other_reactions": [{"equation": "Hacac → acac* + H*, by O–H scission, opening one of the face's Si–O bonds", "notes_on_the_results": {"doubts": ["At 250 °C its product mostly falls back."]}}]}}, "inhibitor_layers": {"Ru(0001)": {"form": "a layer of C₅H₇O₂ from Hacac, held by C–Ru and O–Ru bonds (Hacac → C₅H₇O₂* + ½ H₂)", "molecules_in_the_cell": 4, "molecules_per_nm2": 2.5, "height_Å": 4.5, "bonds_to_the_face": {"C–Ru": {"for_each_molecule": 3.0, "mean_Å": 2.25}, "O–Ru": {"for_each_molecule": 1.8, "mean_Å": 2.17}}, "share_of_the_face_hidden_from_above": 0.89, "widest_opening_from_above_Å": 1.5, "widest_opening_with_one_missing_Å": 3.9, "energy_of_adding_the_first_eV": {"r²SCAN+rVV10": -2.35, "rev-vdW-DF2": -1.91, "optB88-vdW": -1.8, "spread": "0.55 eV (23%)"}}, "SiO₂": {"doubts": ["Some of these results are doubtful; see the notes after them."], "molecules_in_the_cell": 1, "molecules_per_nm2": 0.7, "height_Å": 4.3, "bonds_to_the_face": {"O–Si": {"for_each_molecule": 2.0, "mean_Å": 1.82}}, "hydrogen_bonds": {"the face's O–H to its O": {"for_each_molecule": 1.0, "mean_Å": 1.97}}, "share_of_the_face_hidden_from_above": 0.24, "widest_opening_from_above_Å": 8.0, "face's_protons_left_in_the_cell": {"O–H": 7}, "energy_of_adding_the_first_eV": {"r²SCAN+rVV10": -1.19, "rev-vdW-DF2": -1.0, "optB88-vdW": -1.19, "HSE06-D3(BJ)": -1.16, "ωB97M-V": -1.25, "spread": "0.25 eV (21%)"}, "notes_on_the_results": {"doubts": ["By r²SCAN+rVV10 this form wouldn't be taken up in 100 s at 100 Pa and then stay for a second, between 100 and 300 °C, so the layer may not form.", "The layer that we call full hides 24% of the face, not counting the face's own groups, and has an opening 8.0 Å wide. One more molecule can be added, and only our criterion on its energy stops the layer there."]}}}, "precursor_on_a_full_layer": {"Ru(0001)": {"cell": "1.57 nm², with 156 atoms in the slab and its layer, 2×2 k-points and a cutoff of 540 eV", "whole_molecule": {"held_by": "no bond or hydrogen bond, going by distances", "shortest_distances_Å": {"its H to an inhibitor's C": 2.53}, "height_of_its_Ru_above_the_undisturbed_layer's_highest_heavy_atom_Å": 0.7, "bader_charge_of_the_bound_molecule_e": -0.02, "binding_energy_eV": {"r²SCAN+rVV10": -0.79, "rev-vdW-DF2": -0.67, "optB88-vdW": -0.91, "spread": "0.24 eV (30%)"}, "vibrations": "estimated", "desorption": {"log10_prefactor_per_second_at_250_C": 18.1, "log10_rate_constant_per_second": {"r²SCAN+rVV10": [10.0, 11.5, 12.6], "rev-vdW-DF2": [11.4, 12.7, "at once"], "optB88-vdW": [8.6, 10.4, 11.6], "spread": [2.8, 2.3, null]}}}, "fastest_reaction_by_r²SCAN+rVV10_at_250_C": {"equation": "Ru(chd)(CO)₃ → C₉H₇O₃Ru* + H*, by C–H scission", "doubts": ["Some of these results are doubtful; see the notes after them."], "sort": "scission of one of its C–H bonds", "lengths_at_its_top_Å": {"C–H, parting": 1.63}, "barrier_eV": {"r²SCAN+rVV10": 1.6, "rev-vdW-DF2": 1.47, "optB88-vdW": 1.37, "spread": "0.23 eV (14%)"}, "top_eV": {"r²SCAN+rVV10": 0.81, "rev-vdW-DF2": 0.8, "optB88-vdW": 0.47, "spread": "0.34 eV (42%)"}, "reaction_energy_eV": {"r²SCAN+rVV10": 0.39, "rev-vdW-DF2": 0.44, "optB88-vdW": 0.1, "spread": "0.34 eV (87%)"}, "vibrations": "estimated", "log10_prefactor_per_second_at_250_C": 12.1, "notes_on_the_results": {"doubts": ["By r²SCAN+rVV10 at 250 °C its H could return within a second, so its rate holds only if that H is carried off.", "The search moved inhibitors by up to 4.6 Å across the face, and the energies include that. No barrier to those moves was calculated, so the layer may block more than this shows."]}}, "log10_rate_of_the_fastest_reaction_per_site_per_second": {"r²SCAN+rVV10": [-10.6, -9.0, -7.8], "rev-vdW-DF2": [-10.6, -9.0, -7.8], "optB88-vdW": [-6.6, -5.7, -5.1], "spread": [4.0, 3.3, 2.7]}, "other_reactions": [{"equation": "[C₅H₇O₂]* + Ru(chd)(CO)₃ → [C₅H₇O₂]Ru(chd)(CO)₂* + CO, where the inhibitor's group is in square brackets", "doubts": ["Some of these results are doubtful; see the notes after them."], "r²SCAN+rVV10": {"top_eV": 1.12, "reaction_energy_with_the_by_product_in_the_gas_eV": 0.82}, "notes_on_the_results": {"doubts": ["Its saddle wasn't followed down to the reactants and the products."]}}]}, "SiO₂": "It wasn't calculated, since this layer isn't shown to stay at any of these temperatures, by any of the methods."}, "precursor_on_a_layer_with_one_molecule_missing": {"Ru(0001)": {"cell": "1.57 nm², with 142 atoms in the slab and its layer, 2×2 k-points and a cutoff of 540 eV", "not_searched": ["The products of scission of its Ru–CO bond didn't keep their bonds as DFT relaxed them."], "whole_molecule": {"held_by": "bonding of its C to the face's Ru, bonding of its Ru to the face's Ru, bonding of its O to the face's Ru and hydrogen bonding of its O to an inhibitor's H", "shortest_distances_Å": {"its C to the face's Ru": 1.99}, "height_of_its_Ru_above_the_undisturbed_layer's_highest_heavy_atom_Å": -0.4, "bader_charge_of_the_bound_molecule_e": -1.65, "binding_energy_eV": {"r²SCAN+rVV10": -3.2, "rev-vdW-DF2": -2.61, "optB88-vdW": -2.48, "spread": "0.72 eV (23%)"}, "vibrations": "estimated", "desorption": {"log10_prefactor_per_second_at_250_C": 21.7, "log10_rate_constant_per_second": {"r²SCAN+rVV10": [-15.5, -8.4, -3.6], "rev-vdW-DF2": [-8.4, -2.7, 1.2], "optB88-vdW": [-6.9, -1.4, 2.3], "spread": [8.6, 7.0, 5.9]}}}, "fastest_reaction_by_r²SCAN+rVV10_at_250_C": {"equation": "Ru(chd)(CO)₃ → C₉H₇O₃Ru* + H*, by C–H scission", "doubts": ["Some of these results are doubtful; see the notes after them."], "sort": "scission of one of its C–H bonds", "lengths_at_its_top_Å": {"C–H, parting": 1.46}, "barrier_eV": {"r²SCAN+rVV10": 1.34, "rev-vdW-DF2": 1.19, "optB88-vdW": 1.14, "spread": "0.20 eV (15%)"}, "top_eV": {"r²SCAN+rVV10": -1.86, "rev-vdW-DF2": -1.41, "optB88-vdW": -1.34, "spread": "0.52 eV (28%)"}, "reaction_energy_eV": {"r²SCAN+rVV10": -2.62, "rev-vdW-DF2": -2.1, "optB88-vdW": -2.04, "spread": "0.58 eV (22%)"}, "vibrations": "estimated", "log10_prefactor_per_second_at_250_C": 14.6, "notes_on_the_results": {"doubts": ["By r²SCAN+rVV10 at 250 °C its H could return within a second, so its rate holds only if that H is carried off."]}}, "log10_rate_of_the_fastest_reaction_per_site_per_second": {"r²SCAN+rVV10": [0.4, 3.1, 4.1], "rev-vdW-DF2": [2.2, 4.0, 4.1], "optB88-vdW": [2.8, 4.1, 4.1], "spread": [2.4, 1.0, 0.0]}, "other_reactions": [{"equation": "[C₅H₇O₂]* + Ru(chd)(CO)₃ → [C₅H₇O₂]Ru(chd)(CO)₂* + CO, where the inhibitor's group is in square brackets", "doubts": ["Some of these results are doubtful; see the notes after them."], "r²SCAN+rVV10": {"reaction_energy_with_the_by_product_in_the_gas_eV": 0.64}, "notes_on_the_results": {"doubts": ["At 250 °C its product mostly falls back.", "Its saddle wasn't followed down to the reactants and the products."]}}]}, "SiO₂": "It wasn't calculated, since this layer isn't shown to stay at any of these temperatures, by any of the methods."}, "comparison": {"about": "These are calculated steps on ideal slabs, and no forecast of whether or where a film grows, even where the methods agree. A rule that we built on such steps called 22 of 50 published cases of selective deposition rightly (44%), where always saying “no selectivity” gets 25. What follows comes from the same states as the rates above. The precursor's uptake is how often an empty site gains it for at least a second. Where the bound molecule stays that long, every collision is assumed to count, less any that a calculated saddle before that state turns back. Otherwise it's the collisions times the chance of its likeliest reaction that leaves its central atom there. It has a range where a product can fall back or carry that atom off, or where the whole molecule, if it ignored its neighbours, would fill most sites but leaves within a second, as the further step that uses that state up takes a second or no time. Where r²SCAN+rVV10 has a by-product leave within that second, its calculated exit is the further step, and gives no range. By our own criterion the inhibitor stays where a lone molecule takes the layer's form within 100 s at 100 Pa, and then can't return to the gas within a second. A form that loses an H to a metal, or an acidic one to a bare metallic nitride's N or a metal's adsorbed O (whose hop to the metal is assumed), stays instead unless it's over 0.2 eV uphill in free energy, with that H adsorbed or gone as H₂ at 0.1 Pa, and always where we lack the H's energy. The layer is then taken to be complete, unless heat removes one of its molecules, or takes one over the top of a scission on a metal (other than a β hydrogen's), within a second, which may only thin it, and the precursor then has no rate. Nor has it where a form that wouldn't last crosses such a top, or loses one of two fragments other than H, sooner than it returns to the gas. Otherwise, where no form stays the surface is taken to be clean, though a few molecules may still break there, and where only another form does, whose layer wasn't calculated, the precursor has no rate. A layer is full by our own cut-off on what a further molecule gains, and a missing molecule's site is as it was before the inhibitor came. Further bonds, cross-links and reactions of a molecule's leftover ligands are left out, and only a few sorts of loss were searched. A form that has given off a by-product is assumed not to return, though on a hydroxylated oxide it might, by taking a neighbouring OH's proton.", "the_inhibitor's_fate": {"Ru(0001)": {"note": "These leave out its decomposition, which has no calculated rate.", "r²SCAN+rVV10": ["stays unless it decomposes", "stays unless it decomposes", "stays unless it decomposes"], "rev-vdW-DF2": ["stays unless it decomposes", "stays unless it decomposes", "stays but may not fill its layer"], "optB88-vdW": ["stays unless it decomposes", "stays unless it decomposes", "stays but may not fill its layer"]}, "SiO₂": {"r²SCAN+rVV10": ["reacts too slowly to stay", "doesn't stay", "doesn't stay"], "rev-vdW-DF2": ["reacts too slowly to stay", "doesn't stay", "doesn't stay"], "optB88-vdW": ["reacts too slowly to stay", "doesn't stay", "doesn't stay"], "HSE06-D3(BJ)": ["reacts too slowly to stay", "doesn't stay", "doesn't stay"], "ωB97M-V": ["reacts too slowly to stay", "reacts too slowly to stay", "doesn't stay"]}}, "log10_of_the_precursor's_uptake_on_Ru(0001)_over_that_on_SiO₂": {"without the inhibitor": {"r²SCAN+rVV10": ["4.6 to 12.4", "4.8 to 13.5", "4.9 to 12.0"], "rev-vdW-DF2": ["5.1 to 14.5", "5.2 to 14.6", "5.3 to 12.9"], "optB88-vdW": ["1.5 to 10.0", "2.3 to 10.7", "2.8 to 9.7"], "spread": [4.5, 3.9, 3.2]}}, "at_250_C": {"the inhibitor": "By r²SCAN+rVV10, on Ru(0001) the inhibitor stays unless it decomposes, and on SiO₂ it doesn't stay. On Ru(0001) no rate is given for the layer's loss by heat or H₂. On SiO₂ the inhibitor would react in about 10^3.6 s, so a longer dose or a slightly lower barrier would leave some of it. The film's own surface is like Ru(0001), so in this model further doses of the inhibitor would fare on the film as they do there.", "without the inhibitor": "By r²SCAN+rVV10, on Ru(0001) the precursor binds by 4.2 eV and stays, and is assumed to be taken up at every collision, which is an upper limit, as any barrier on its way in is left out. On SiO₂ the precursor is taken up by reacting (Ru(chd)(CO)₃ → Ru(chd)(CO)₂* + CO), at about 10^-9 s⁻¹, or at very roughly 10^-1 s⁻¹ if the product of another path (O–H* + Ru(chd)(CO)₃ → O–Ru(CO)₃(chd·H)*), which can fall back, is used up at once. On SiO₂ that reaction may have an easier way than the one that is given, so the rate may be too low. Its calculated uptake is at least tenfold faster on Ru(0001) by all 3 methods."}}, "run_times": {"about": "Measured hours of all the calculations that this pair draws on, most of which other records share. A card is a GPU.", "programs": ["dft", "dft", "PET-MAD-S 1.6.0", "dft-python", "simple-dftd3 1.7"], "r²SCAN+rVV10": {"core_hours": 1761.98}, "rev-vdW-DF2": {"core_hours": 309.46}, "optB88-vdW": {"core_hours": 255.51}, "HSE06-D3(BJ)": {"core_hours": 0.97, "card_hours": 0.11}, "ωB97M-V": {"core_hours": 9.6, "card_hours": 0.22}, "searches, and other runs": {"core_hours": 676.61, "card_hours": 0.34}}}